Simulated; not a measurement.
{"formula": "Ag3TiSe4", "space_group": "P-43m", "property": "electric field gradients and quadrupole couplings", "method": {"name": "r²SCAN+rVV10", "program": "dft", "known_error": "In our tests on 74 crystals, 83 quadrupole couplings of various elements lay typically 10% from the measured ones, and within 25% four times in five, though small ones can be far off."}, "notes": ["The gradients are for atoms at rest. Vzz is the tensor's principal value of largest size."], "caution": "Some of these results are doubtful; see the notes after them.", "structure": {"cell": {"a": 6.148}, "sites": [["Ag", "3c", 0, 0.5, 0.5], ["Ti", "1b", 0.5, 0.5, 0.5], ["Se", "4e", 0.2712, 0.2712, 0.2712]], "relaxed_in": "r²SCAN+rVV10", "starting_structure": "a calculated one, made by putting other elements into a structure from the Materials Project or the Crystallography Open Database and relaxing it with the learned potential PET-OMat"}, "values": {"sites": {"Ag": {"Vzz_1e21_V_per_m2": -4.54, "asymmetry": 0.0, "Vzz_axis": "along ⟨100⟩"}, "Ti": {"Vzz_1e21_V_per_m2": 0.0}, "Se": {"Vzz_1e21_V_per_m2": -14.7, "asymmetry": 0.0}}}, "ground_state": {"method": "r²SCAN+rVV10", "program": "dft", "energy_above_hull_meV_per_atom": 106, "magnetic_order": "none"}, "notes_on_the_results": {"notes": ["Among the atoms of Ag, Vzz lies along 3 different directions.", "By Löwdin's projections, Ag's d orbitals hold 9.79 electrons, and dxy + dx²−y² − (dxz + dyz)/2 − dz² is +0.04, with z along the axis of Vzz. These counts move charge from anions to cations, so they compare only between sites with like neighbours, and to about 0.03 electron. A positive imbalance makes Vzz more positive, but uneven p orbitals, which aren't counted, often outweigh it.", "At Se, a coarser mesh of k-points may change the gradient by up to a quarter, or by 0.04 × 10²¹ V/m² where it is small."]}, "run_times": {"this_property": ["r²SCAN+rVV10 single point with electric field gradients (8 atoms, 2,048 k-points): 15 s on 16 vCPUs (AMD EPYC).", "r²SCAN+rVV10 single point with electric field gradients (8 atoms, 864 k-points): 30 s on 4 vCPUs (AMD EPYC).", "r²SCAN+rVV10 single point (8 atoms, 500 k-points): 25 s on 4 vCPUs (AMD EPYC).", "Together these used 7.7 vCPU-minutes."]}}